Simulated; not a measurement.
{"formula": "C17H15NO4S", "space_group": "P-1", "property": "effective masses", "method": {"name": "r²SCAN+rVV10 without spin–orbit coupling or phonons, as the bare bands' conductivity masses, averaged over each edge's carriers at 300 K", "program": "The DFT code and BoltzTraP2 26.3.1"}, "notes": ["A carrier's mass is the harmonic mean over directions.", "The distance to the next band is the least at one k-point, among the states within 0.1 eV of the edge.", "A density-of-states mass gives the effective density of states at 300 K, and can lie under the conductivity mass where a band isn't parabolic.", "Values are capped at 50 mₑ. A heavier mass is only rough, and the interpolation's noise can make it far too light.", "Coordinates of k are in the reciprocal axes of the conventional cell.", "The remaining notes are on the crystal's structure and ground state.", "In a crystal of molecules, the gap in r²SCAN+rVV10 was typically 35 to 45% narrower than by G₀W₀ in our tests."], "caution": "Some of these results are doubtful; see the notes after them.", "structure": {"cell": {"a": 5.734, "b": 8.008, "c": 15.81, "alpha": 101.75, "beta": 89.88, "gamma": 99.86}, "sites": [["C", "2i", 0.0313, 0.1521, 0.4354], ["C", "2i", 0.0371, 0.2811, 0.518], ["C", "2i", 0.0395, 0.3948, 0.8993], ["C", "2i", 0.0632, 0.5339, 0.6698], ["C", "2i", 0.0987, 0.1171, 0.9248], ["C", "2i", 0.1129, 0.9577, 0.1201], ["C", "2i", 0.1513, 0.5727, 0.3587], ["C", "2i", 0.1648, 0.6988, 0.4341], ["C", "2i", 0.1736, 0.2944, 0.9346], ["C", "2i", 0.1703, 0.6825, 0.146], ["C", "2i", 0.185, 0.0567, 0.6918], ["C", "2i", 0.2066, 0.942, 0.6041], ["C", "2i", 0.2521, 0.3886, 0.5475], ["C", "2i", 0.2521, 0.8615, 0.157], ["C", "2i", 0.2657, 0.5144, 0.6227], ["C", "2i", 0.4225, 0.1469, 0.7357], ["C", "2i", 0.4636, 0.9494, 0.209], ["H", "2i", 0.0727, 0.6336, 0.7282], ["H", "2i", 0.0994, 0.5331, 0.9075], ["H", "2i", 0.0809, 0.1552, 0.6843], ["H", "2i", 0.0854, 0.9784, 0.7331], ["H", "2i", 0.2024, 0.0364, 0.9503], ["H", "2i", 0.2728, 0.6031, 0.1728], ["H", "2i", 0.308, 0.5553, 0.322], ["H", "2i", 0.2919, 0.0191, 0.5588], ["H", "2i", 0.3326, 0.7818, 0.4558], ["H", "2i", 0.3216, 0.8478, 0.6079], ["H", "2i", 0.3388, 0.3537, 0.97], ["H", "2i", 0.4061, 0.3726, 0.509], ["H", "2i", 0.4044, 0.2724, 0.7756], ["H", "2i", 0.432, 0.5996, 0.6442], ["H", "2i", 0.4468, 0.823, 0.3122], ["O", "2i", 0.174, 0.1361, 0.1334], ["O", "2i", 0.2154, 0.1243, 0.4004], ["O", "2i", 0.4579, 0.3915, 0.192], ["O", "2i", 0.4374, 0.8129, 0.9344], ["N", "2i", 0.4438, 0.8893, 0.7887], ["S", "2i", 0.4542, 0.2169, 0.1477]], "relaxed_in": "r²SCAN+rVV10", "starting_structure": "a measured one from the Crystallography Open Database"}, "values": {"electron_mass_mₑ": 10, "electron_masses_by_direction_mₑ": {"at 4° from b": 4.7, "at 4° from the normal to the bc plane": 13, "normal to the ab plane": "over 50"}, "electron_density_of_states_mass_mₑ": 6.7, "effective_density_of_conduction_states_at_300_K_per_cm3": 4.3e+20, "conduction_bottom_at": "zone-boundary point k = (0.5, −0.5, 0.5)", "distance_to_the_next_conduction_band_eV": 0.02, "hole_mass_mₑ": 17, "hole_masses_by_direction_mₑ": {"at 5° from a": 6.4, "at 5° from b": "over 50", "normal to the ab plane": "over 50"}, "hole_density_of_states_mass_mₑ": 11, "effective_density_of_valence_states_at_300_K_per_cm3": 9.3e+20, "valence_top_at": "zone-boundary point k = (0, 0.5, −0.5)", "distance_to_the_next_valence_band_eV": 0.01}, "ground_state": {"method": "r²SCAN+rVV10", "program": "dft", "energy_above_hull_meV_per_atom": 228, "magnetic_order": "none"}, "notes_on_the_results": {"notes": ["Electrons, whose edge lies at the zone-boundary point k = (0.5, −0.5, 0.5): 4.66 mₑ at 4° from b, 13.3 at 4° from the normal to the bc plane and 720 normal to the ab plane, with a harmonic mean of 10.3. Their density-of-states mass, with all bands and valleys, is 6.66 mₑ. At the edge's own wavevector, the next band lies 0.13 eV higher. Among the states within 0.1 eV of the edge, that vertical distance falls to about 0.02 eV.", "Holes, whose edge lies at the zone-boundary point k = (0, 0.5, −0.5): 6.44 mₑ at 5° from a, 51 at 5° from b and 7200 normal to the ab plane, with a harmonic mean of 17.1. Their density-of-states mass, with all bands and valleys, is 11.1 mₑ. At the edge's own wavevector, the next band lies 0.05 eV lower. Among the states within 0.1 eV of the edge, that vertical distance falls to about 0.01 eV.", "HSE06 puts the valence top at zone-boundary point k = (0.5, 0, −0.5), so the holes' masses may differ from these.", "The remaining notes are on the crystal's structure and ground state.", "Its volume ends 8% smaller than in the measured structure from which it began. The calculation leaves out thermal and zero-point expansion."], "on_the_method": {"known_error": "We have no test on crystals of molecules or on bands as narrow as its electrons' and holes', whose masses depend strongly on the functional, and whose real carriers often hop as small polarons."}}, "run_times": {"this_property": ["r²SCAN+rVV10 single point with band energies, 4 runs (76 atoms, 18 k-points): from 18 s (bands at 50 k-points) to 3.1 min (bands at 320 k-points) on 16 vCPUs, summing to 5.8 min.", "BoltzTraP2, band interpolation and Boltzmann transport (76 atoms, 7 bands, 177 irreducible k-points): 3 s on 4 vCPUs (Intel Xeon).", "Together these used 93 vCPU-minutes."]}}